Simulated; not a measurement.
{"formula": "C18H22N2O6", "space_group": "C2", "property": "relaxed structure and formation energy", "method": {"name": "r²SCAN+rVV10", "program": "dft", "known_error": "On molecular and organic crystals with hydrogen in our tests, none with a Hubbard U, it put 14 formation energies 0.1 eV per atom below their measured enthalpies, and made volumes 5% too small, on average. Its competing phases and elements may have used any of our builds. Put on one zero, their energies agreed within 0.13 meV per atom in nine of ten, but about one magnetic run in fifty ended in another state."}, "notes": ["The hull is built from a list of measured and predicted phases of these elements, in the same method. Most of those were relaxed by a learned potential and then loosely by DFT, which in a few left the potential's cell as it was.", "The formation energy leaves out zero-point energy, which matters with so much hydrogen.", "The cohesive energy is relative to free atoms, and not to free molecules.", "An organic compound can lie far above the hull and still keep, since its bonds change only over high barriers.", "The groups are judged by their atoms' distances, and leave out bonds to metals.", "A label such as C1 counts that element's sites, in the structure's order.", "The formation energy is relative to graphite, H₂ molecules, O₂ molecules and N₂ molecules.", "Our list of phases has no other structure of this formula, so none was compared."], "caution": "Some of these results are doubtful; see the notes after them.", "structure": {"cell": {"a": 11.305, "b": 6.998, "c": 11.735, "beta": 111.35}, "sites": [["C", "4c", 0.018, 0, 0.3329], ["C", "4c", 0.0455, 0.4958, 0.632], ["C", "4c", 0.0387, 0.9148, 0.2218], ["C", "4c", 0.0867, 0.4889, 0.4374], ["C", "4c", 0.1358, 0.4854, 0.5637], ["C", "4c", 0.1473, 0.9821, 0.4358], ["C", "4c", 0.1573, 0.327, 0.0035], ["C", "4c", 0.1758, 0.9704, 0.2407], ["C", "4c", 0.1856, 0.1654, 0.1873], ["H", "4c", 0.0081, 0.1504, 0.6832], ["H", "4c", 0.0279, 0.9676, 0.8653], ["H", "4c", 0.0311, 0.7593, 0.2219], ["H", "4c", 0.0568, 0.9259, 0.6467], ["H", "4c", 0.1049, 0.3018, 0.907], ["H", "4c", 0.1152, 0.4445, 0.0365], ["H", "4c", 0.1471, 0.4821, 0.3841], ["H", "4c", 0.156, 0.8522, 0.4903], ["H", "4c", 0.1694, 0.1041, 0.4984], ["H", "4c", 0.2199, 0.8668, 0.1995], ["H", "4c", 0.2439, 0.8606, 0.9806], ["O", "4c", 0.0872, 0.5077, 0.7454], ["O", "4c", 0.1508, 0.1524, 0.066], ["O", "4c", 0.216, 0.3123, 0.2448], ["N", "4c", 0.239, 0.9742, 0.3735]], "relaxed_in": "r²SCAN+rVV10", "before_relaxation": {"source": "a measured one from the Crystallography Open Database", "space_group": "C2", "cell": {"a": 11.473, "b": 7.156, "c": 11.788, "beta": 111.23}, "sites": [["C", "4c", 0.0242, 0, 0.3309], ["C", "4c", 0.0437, 0.493, 0.6309], ["C", "4c", 0.0458, 0.9179, 0.2207], ["C", "4c", 0.087, 0.4857, 0.4389], ["C", "4c", 0.1346, 0.4832, 0.5642], ["C", "4c", 0.1511, 0.9806, 0.434], ["C", "4c", 0.1642, 0.3335, 0.0106], ["C", "4c", 0.1801, 0.974, 0.2393], ["C", "4c", 0.1901, 0.1663, 0.1896], ["H", "4c", 0.0013, 0.1328, 0.683], ["H", "4c", 0.0139, 0.9708, 0.8559], ["H", "4c", 0.0365, 0.7802, 0.2185], ["H", "4c", 0.0411, 0.9294, 0.6508], ["H", "4c", 0.1228, 0.3216, 0.9222], ["H", "4c", 0.1233, 0.4319, 0.0405], ["H", "4c", 0.1438, 0.4824, 0.3971], ["H", "4c", 0.1546, 0.8647, 0.481], ["H", "4c", 0.1676, 0.0888, 0.4899], ["H", "4c", 0.2191, 0.8784, 0.2023], ["H", "4c", 0.2476, 0.8659, 0.9698], ["O", "4c", 0.0833, 0.5038, 0.7434], ["O", "4c", 0.1557, 0.1572, 0.0682], ["O", "4c", 0.2215, 0.3073, 0.2485], ["N", "4c", 0.2418, 0.9737, 0.3721]]}}, "values": {"formation_energy_eV_per_atom": -0.282, "energy_above_hull_meV_per_atom": 208, "cohesive_energy_eV_per_atom": 4.8, "band_gap_eV": 1.73, "gap_is_direct": false, "least_direct_gap_eV": 1.83, "density_g_per_cm3": 1.39, "volume_Å3_per_atom": 9.01, "magnetic_order": "none", "covalent_groups_of_non_metals_per_formula_unit": {"C18H22N2O6": 1}, "dimensions_of_bonding": 0, "is_polar": true, "nearest_neighbours_Å": {"C–H": 1.08, "C–O": 1.21, "C–N": 1.34}, "neighbours": {"C1 and C3": "2 H at 1.09 Å (108° apart) and 2 C at 1.53 Å (C–C–C 104°)", "C2": "1 O at 1.24 Å and 2 C at 1.42 and 1.51 Å", "C4": "1 H at 1.08 Å and 2 C at 1.38 and 1.42 Å (C–C–C 123°)", "C5": "1 N at 1.34 Å and 2 C at 1.38 and 1.51 Å", "C6": "2 H at 1.09 Å (108° apart), 1 N at 1.47 Å and 1 C at 1.53 Å (N–C–C 105°)", "C7": "3 H at 1.09 Å and 1 O at 1.44 Å", "C8": "1 H at 1.09 Å, 1 N at 1.46 Å and 2 C at 1.52 and 1.53 Å", "C9": "2 O at 1.21 and 1.33 Å (125° apart) and 1 C at 1.52 Å", "H1, H2, H3, H4, H5, H6, H7, H8, H9, H10 and H11": "1 C at 1.08 to 1.09 Å", "O1 and O3": "1 C at 1.21 to 1.24 Å", "O2": "2 C at 1.33 and 1.44 Å (116° apart)", "N": "3 C (1 at 1.34, 1 at 1.46 and 1 at 1.47 Å)"}, "lowest_mixture_of_other_formulas": [{"formula": "C", "share_of_atoms": 0.354}, {"formula": "NH3·H2O", "space_group": "Pbca", "share_of_atoms": 0.292, "formation_energy_eV_per_atom": -0.675}, {"formula": "H2O", "space_group": "R-3", "share_of_atoms": 0.25, "formation_energy_eV_per_atom": -1.067, "structure_is_from": "the Materials Project"}, {"formula": "CH4", "space_group": "I-43m", "share_of_atoms": 0.104, "formation_energy_eV_per_atom": -0.258, "structure_is_from": "the Materials Project"}], "energy_above_that_mixture_meV_per_atom": 208}, "measured": ["Measured at 120 K: a = 11.473 Å, b = 7.156 Å, c = 11.788 Å and β = 111.23° (Garden et al., Acta Crystallographica E, 2010; COD 2226910). The relaxed volume is 4.2% smaller. In the measured cell, the relaxed fractional coordinates put every atom but H within 0.11 Å of its measured place, and every H within 0.26 Å. A measured place of H is often rough, above all where it was found with X-rays, which hardly see H and put it too near the atom that it is bonded to.", "Measured: volume 9.40 Å³/atom (120 K, diffraction)."], "notes_on_the_results": {"notes": ["DFT reaches this structure both by itself and after a learned potential has taken the relaxation's first steps. No distortion of lower symmetry was looked for, except any that an order of spins or orbitals brings, so the crystal may be unstable against one.", "The strongest bonds, judged by their lengths, form separate C₁₈H₂₂O₆N₂ groups, and the shortest contact between those is H–O at 2.33 Å. Between atoms other than H it is C–O at 3.11 Å.", "No moments survive from a start with parallel spins.", "The band gap is indirect, from the zone-boundary point k = (1, 0, −0.5) to Γ. The least direct gap lies at the zone-boundary point k = (1, 0, −0.5). Here k is in the reciprocal axes of the conventional cell.", "In our tests on crystals of molecules, so narrow a gap in r²SCAN+rVV10 was typically 25 to 40% narrower than HSE06's, which may itself be too narrow."]}, "run_times": {"relaxation_and_ground_state": ["The learned potential PET-MAD, first guess at the structure, which DFT may not use (48 atoms): 19 s on 4 vCPUs (Intel Xeon).", "r²SCAN+rVV10 single point, 2 runs (48 atoms, 24 k-points, spin-polarised): 20 to 22 s each on 16 vCPUs (Intel Xeon).", "r²SCAN+rVV10 relaxation, 3 runs (48 atoms): from 19 s (96 k-points, 2 steps) to 68 s (15 k-points, 12 steps) on 16 vCPUs (Intel Xeon), summing to 2.1 min.", "r²SCAN+rVV10 single point with band energies, 3 runs (48 atoms, 24 k-points): from 39 s (bands at 15 k-points) to 42 s (bands at 22 k-points) on 16 vCPUs (Intel Xeon), summing to 2.0 min.", "Together these used 80 vCPU-minutes."]}}